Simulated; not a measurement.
{"property": "core-level binding energies and their shifts (XPS)", "surface": "hydroxylated β-Ga₂O₃(010), with 5.8 terminal OH and 5.8 bridging OH per nm²", "species": "What this step leaves on the surface.", "step": "Surface group's replacement, on hydroxylated β-Ga₂O₃(010), with 5.8 terminal OH and 5.8 bridging OH per nm²: MeOH replaces a surface OH with OMe, releasing H₂O", "equation": "OH* + MeOH → OMe* + H₂O", "notation": "A star marks what is bound to the surface.", "molecules": ["MeOH, methanol", "H₂O, water"], "structure_from": "r²SCAN+rVV10 in our DFT code relaxed it, after a search with a learned potential. In that functional the step's energy is -0.00 eV, where a negative one is downhill. That doesn't show that the step occurs, and the product may have lower forms.", "series": ["Core levels after a step on several surfaces: MeOH replaces a surface OH with OMe, releasing H₂O, changing the surface", "Core levels after a step on hydroxylated β-Ga₂O₃(010), with 5.8 terminal OH and 5.8 bridging OH per nm²: HY replaces a surface OH with Y, releasing H₂O, changing the molecule HY"], "slab": "The slab was cut from the bulk crystal, with 6 planes, of which the lowest 2 are held. Water was split on it, at places that were sought with the learned potential PET-MAD and ranked in r²SCAN+rVV10. Its back has the same ending, which is held too. Here its cell has 88 O, 48 Ga, 34 H and C in all, on 1.37 nm², which makes 0.73 of the added species per nm². The clean face is metastable, as a rearranged form of a slab of 168 atoms lies about 0.9 eV lower in r²SCAN+rVV10.", "definition": "A binding energy is the energy that takes one electron out of that atom's core shell, with the other electrons relaxed and the nuclei held, as in the main line of an X-ray photoelectron spectrum (XPS). It counts from the clean face's vacuum level, with the substrate's own lines held where they are on the clean face, as spectra are aligned in practice. A measured spectrum counts from the sample's Fermi level, and so lies several eV lower, so it's the distances between the lines here, the substrate's included, that compare with one. A shift is this line less the other, so that a positive one is a higher binding energy. Its initial-state part is the change in the depth of the shell's Kohn–Sham level without a hole, and its final-state part is the rest, which is negative where the hole is better screened. Satellites, multiplets and vibrations are left out.", "method": "Plane-wave PAW DFT in VASP 6.6.1, in r²SCAN, HSE06 and PBEsol, all on that one structure, with a cutoff of 450 eV, real-space projectors, Gaussian smearing of 0.05 eV, the Γ point, and the Coulomb kernel cut off across the vacuum. The PAW files are O, Ga_d, H and C. Each energy is the difference of two self-consistent total energies, with and without the hole (ΔSCF). The hole is spherical and has no spin, and the rest of the core is frozen. The runs have no spin. The electron leaves the slab. Our own classical correction turns the thin slab, with a hole in every cell, into a thick solid with one hole. It treats the hole as a charge in a layered dielectric (after Komsa and Pasquarello, Phys. Rev. Lett. 110, 095505, 2013), whose permittivity is the slab's own answer to a field in r²SCAN. With a hole the bands' fillings are held, with few or no empty bands, so VASP's warnings of too few bands and of their order are expected. The energy is minimised until a step gains under 3 meV, or for at most 16 steps (twice, if those still gain over 30), in PBEsol from the ground state's orbitals, and then in each other functional from the last one's. That aims at the state which grows out of the ground state, though where the hole pulls an empty level down, electrons can drift into it. Charges are Bader's, from critic2, and count the hole's own. They're only a rough guide to a shift, since a hole makes its atom's basin swell, and the border between two atoms of one element moves easily. So a species' gain of Bader electrons overstates what the hole draws from the slab, most of all where its atom is bonded to the surface. A bond here is a distance within about 0.4 Å of the sum of two covalent radii.", "scale": "The calculation gives only differences, so each functional is made to match one measured line of each element, which no shift depends on: O 1s at 539.9 eV in H2O gas (as given by Ozaki et al., 2016); C 1s at 290.84 eV in CH4 gas (as given by Wang and Chong, 2025); Ga 2p3/2 at 1116.4 eV from the Fermi level in gallium (as given by the X-Ray Data Booklet), with HSE06 made to match r²SCAN on GaMe3 gas instead. ", "known_errors": "Our lab check was on OH, water and small molecules on oxides, half of them on TiO₂. r²SCAN missed 14 measured shifts between two lines of one element in one sample by 0.30 eV on average, or 11% of their mean size (HSE06 by 0.31 eV and PBEsol by 0.29 eV), and by 1.1 at most, and had the right sign in 14 of the 14 of 0.2 eV or more. It missed 4 distances between lines of unlike elements by 0.34 eV on average, or 0.16% (HSE06 by 0.26 eV and PBEsol by 0.53 eV), and by 0.5 at most. That met our own marks. It had no case like this one, with such a species on this sort of substrate, so these values' errors may be larger. The scale of Ga is set in a metallic crystal, and carries over to other materials less well. On such scales r²SCAN's binding energies of gases were off from measurements by -0.1 to +0.1 eV for Sn, -1.2 to -0.3 eV for Ti, -1.1 to -0.3 eV for Cr, +0.3 to +0.4 eV for Fe and +0.2 to +0.9 eV for Co (at most 0.3%), and no other element was tested. A distance between such a line and another element's has that error too, and shifts between like compounds should be surer. On the molecules by which we chose the PAW files, r²SCAN's shifts differed on average from those of all-electron PySCF, whose whole core relaxes, by 0.03 eV for O (2%; 8 molecules; 0.05 eV in the final-state part alone), 0.05 eV for C (1%; 10 molecules; 0.03 eV in the final-state part alone) and 0.04 eV for Ga (2%; 4 molecules; 0.29 eV in the final-state part alone). In tests on a few insulators and semiconductors, a line moved by 0.03 eV on average and 0.16 at most with the holes twice as far apart, at the same coverage (21 holes, in PBEsol); by 0.03 eV on average and 0.10 at most with a thicker slab (9 holes, in PBEsol); by 0.01 eV on average and 0.08 at most with a finer k-mesh (15 holes, in PBEsol); by 0.03 eV on average and 0.13 at most with a cutoff of 600 eV and exact projectors (9 holes, in r²SCAN). Between our thin slabs of one compound, the distance of the substrate's own lines from each other varies by up to about 0.4 eV (0.7 in SrTiO₃). No shift of a surface species from a free molecule was checked against measurements, and such a one also has the error of the face's vacuum level. The lines are for this coverage, and include the field of the species in the other cells. In three PBEsol tests outside metals, a quarter of the coverage moved a line by 0.14 to 0.37 eV, or 14 to 27% of the species' change to the vacuum level. A line also depends on its structure: bonds 0.02 Å shorter moved one molecule's Hf 4f by 0.22 eV.", "substrate": {"about": "Its own lines are of a hole on one atom near the clean slab's middle, which is only 6 Å under its outermost atoms, moved by their initial-state shifts to the mean of that element's atoms there.", "binding_energy_eV": {"Ga 2p3/2": {"r²SCAN": 1122.49, "HSE06": 1122.66, "PBEsol": 1122.23}, "O 1s": {"r²SCAN": 535.74, "HSE06": 535.76, "PBEsol": 535.77}}, "standard_deviation_of_those_atoms'_levels_in_r²SCAN_eV": {"Ga": 0.1, "O": 0.19}, "electronic_permittivity_in_the_slab's_middle_in_r²SCAN": 3.7, "change_of_the_vacuum_level_from_the_clean_face's_in_r²SCAN_eV": -0.11}, "lines": [{"line": "O 1s", "atom": "O1", "which_is": "O in CH3O, bonded to C, and to Ga of the surface", "atoms_like_it_with_itself": 1, "bond_lengths_ang": {"C": [1.42], "surface Ga": [1.86]}, "hydrogen_bonds": ["accepted from O, 1.63 Å from the H"], "height_over_the_clean_face's_outermost_heavy_atom_ang": -0.4, "binding_energy_eV": {"r²SCAN": 536.21, "HSE06": 536.19, "PBEsol": 536.29}, "shifts": [{"from": "the substrate's own line", "eV": {"r²SCAN": 0.47, "HSE06": 0.44, "PBEsol": 0.52}, "initial-state_part_in_r²SCAN_eV": -0.26, "final-state_part_in_r²SCAN_eV": 0.73}, {"from": "free MeOH's O bonded to H and C", "eV": {"r²SCAN": -2.9, "HSE06": -2.91, "PBEsol": -2.89}, "initial-state_part_in_r²SCAN_eV": -0.31, "final-state_part_in_r²SCAN_eV": -2.59}], "in_r²SCAN": {"bader_charge_without_and_with_the_hole_e": [-1.24, -0.72], "species'_gain_of_bader_electrons_with_the_hole": 0.28, "correction_for_the_hole's_images_already_included_eV": 2.49}}, {"line": "C 1s", "atom": "C2", "which_is": "C in CH3O, bonded to 3 H and O", "atoms_like_it_with_itself": 1, "bond_lengths_ang": {"H": [1.09, 1.09, 1.1], "O": [1.42]}, "height_over_the_clean_face's_outermost_heavy_atom_ang": 0.7, "binding_energy_eV": {"r²SCAN": 290.92, "HSE06": 290.97, "PBEsol": 290.81}, "shifts": [{"from": "free MeOH's C bonded to 3 H and O", "eV": {"r²SCAN": -1.59, "HSE06": -1.56, "PBEsol": -1.67}, "initial-state_part_in_r²SCAN_eV": -0.07, "final-state_part_in_r²SCAN_eV": -1.52}], "in_r²SCAN": {"bader_charge_without_and_with_the_hole_e": [0.48, -0.58], "species'_gain_of_bader_electrons_with_the_hole": 0.17, "correction_for_the_hole's_images_already_included_eV": 2.63}}, {"line": "Ga 2p3/2", "atom": "Ga3", "which_is": "surface Ga bonded to 4 O, and to O of the species", "atoms_like_it_with_itself": 1, "bond_lengths_ang": {"O": [1.88, 1.88, 1.95, 2.06], "species O": [1.86]}, "height_over_the_clean_face's_outermost_heavy_atom_ang": -1.9, "binding_energy_eV": {"r²SCAN": 1122.55, "HSE06": 1122.72, "PBEsol": 1122.31}, "shifts": [{"from": "the substrate's own line", "eV": {"r²SCAN": 0.07, "HSE06": 0.06, "PBEsol": 0.08}, "initial-state_part_in_r²SCAN_eV": -0.05, "final-state_part_in_r²SCAN_eV": 0.12}], "in_r²SCAN": {"bader_charge_without_and_with_the_hole_e": [1.95, 2.34], "correction_for_the_hole's_images_already_included_eV": 2.31}}], "agreement_of_the_functionals": {"shifts_whose_sign_they_agree_on": 3, "shifts_whose_sign_they_disagree_on": 0, "other_shifts_within_0.1_eV_of_zero_in_one_or_more": 1, "their_mean_span": "0.06 eV, or 5% of the shifts' mean size"}, "clean_face's_top_atoms'_binding_energies_in_r²SCAN_eV": ["O bonded to H and Ga, 0.2 Å deep: 536.30", "O bonded to H and Ga, 0.6 Å deep: 536.90", "Ga bonded to 4 O, 1.6 Å deep: 1122.52", "O bonded to H and 2 Ga, 1.7 Å deep: 536.92", "Ga bonded to 5 O, 1.9 Å deep: 1122.60", "Ga bonded to 6 O, 3.2 Å deep: 1122.49", "O bonded to 3 Ga, 1.9 Å deep: 535.66", "O bonded to 4 Ga, 3.3 Å deep: 535.92", "Ga bonded to 4 O, 3.4 Å deep: 1122.70"], "structure": {"about": "In Å, with z along the outward normal. The atoms with lines are numbered, and the rest of the species and the slab's nearest atoms follow.", "cell_ang": [[11.595, 0.0, 0.0], [-2.913, 11.854, 0.0], [0.0, 0.0, 24.0]], "atoms": ["O1 0.00 0.00 0.00", "C2 -0.32 0.83 1.10", "Ga3 1.04 0.39 -1.49", "H -1.38 1.10 1.09", "H -0.10 0.30 2.03", "H 0.26 1.76 1.10", "H -1.04 -1.07 -0.66", "O -0.08 0.39 -2.99", "O 1.37 2.24 -1.41", "O 1.45 -1.51 -1.43", "O 2.58 0.50 -2.86", "H 1.00 -1.97 -0.69", "O 0.11 4.18 0.37", "H -2.26 2.83 -0.56", "O -1.60 -1.57 -1.34", "O -1.72 2.44 -1.29", "Ga -0.08 3.35 -1.21", "Ga 1.21 0.37 -4.45", "H -0.73 4.56 0.67", "Ga 2.78 2.51 -2.78", "H 1.99 4.26 0.67", "Ga -1.66 -0.50 -2.88", "Ga 1.42 -2.57 -2.95", "O 0.08 -3.42 -0.16", "O 1.42 2.35 -4.37", "Ga 4.13 -0.49 -2.88", "O 1.38 -1.55 -4.46", "H -0.23 -3.50 0.75"]}, "run_times": ["the ground state of a slab in VASP, in PBEsol and then r²SCAN and then HSE06, with its answer to a field (171 atoms): 4,663 s on 16 vCPUs (AMD EPYC).", "a core hole of a slab in VASP, in PBEsol and then r²SCAN and then HSE06, 3 runs (171 atoms): 1,733 to 2,681 s each on 16 vCPUs (Intel Xeon)."]}